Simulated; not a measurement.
{"material": "amorphous Al₀.₈Ti₀.₂O₁.₆ on 4H-SiC", "family": "amorphous insulators on GaN and silicon carbide", "design": {"channel": "4H-SiC", "host": "Al", "guest": "Ti", "share": 0.2, "nitrogen": 0}, "what": "band alignment of amorphous Al₀.₈Ti₀.₂O₁.₆ on 4H-SiC(0001)", "method": "The line-up is the mean of 10 stacks in r²SCAN, and the insulator's edges are the median of 6 vibrating cells in dielectric-dependent PBE0. All were quenched with the learned potential PET-MAD. The channel's edges are HSE06's, with spin–orbit coupling. The code is our DFT code, but for the channel's lattice and spin–orbit shift and the permittivity, which are VASP's. The interfaces are abrupt, with no interlayer. A stack has a gap if r²SCAN gives it over 0.3 eV at its one k-point. The others are averaged in, and the barriers are unsound if they are the majority. VASP is version 6.6.1, in our patched build r9 for the channel, and our patched build r10 for the permittivity. Stacks and cells of the glass are tested by their structures, with limits of our own, and those that fail are left out of the means. A stack fails if no chain of bonds leads through its insulator, if it holds a molecule of N₂, or if it partly crystallised. A cell of the glass fails for either of the last two reasons, and also counts as partly crystallised if neighbouring cations' bond-order vectors q₆ overlap by over 0.5 on average. One with a bond between two anions is also run in r²SCAN on 2×2×2 k-points, and fails unless it has a gap of at least 0.5 eV there. Any that fail several tests are counted under only one. The method's own check against measurements was made without these tests. PET-MAD gives forces in two ways, as the gradient of its energy and by a quicker direct prediction, which needn't agree with it. The glass alone was quenched with the gradient. The stacks, and the glasses in the method's own check against measurements, were quenched with the direct forces. On average, the middles of the stacks' films are 86% as dense as the glass. The optical permittivity is from r²SCAN in VASP.", "check_against_measurements": {"summary": "Barriers for holes were compared with 18 photoemission values from three groups, mostly of simple oxides on GaN. A change of insulator within one group's values was 0.63 eV off, against 1.03 eV for predicting no change, but among the metal oxides alone it was hardly better than predicting no change. Barriers for electrons failed the same check (1.6 eV off, no better than no change), and oxynitrides, the interface's own dipole and the other properties are unchecked.", "properties": {"barrier for holes": {"bar": "missed, with an error in a change of 0.63 eV, where 0.5 was allowed and predicting no change gives 1.03", "least_change_taken_as_resolved": "0.65 eV"}}, "failed": {"barrier for electrons": "an error in a change of 1.63 eV, against a bar of 0.50 and 1.60 for predicting no change"}}, "known_limit": "Against 12 measured cases on GaN and SiC, ten of this method's conduction edges were within about 0.8 eV, as often high as low. MgO's was about 3 eV too low, and that of an oxide of Al and Ti 1.5 eV too high. So a change in the barrier for electrons between insulators was no better than predicting none.", "caveats": ["By our own rule, a cell is partly crystallised if its cations' strongest Bragg peak is over half a perfect crystal's. Glassy ones have 0.15 to 0.4 of it, and some lie between.", "The hybrid's gaps of these glasses can miss those of real films by about 2 eV either way. Silica's is 9.9 eV against a measured 8.9 (Afanas'ev and Stesmans, 2000), and MgO's barriers on GaN are 2.3 eV for holes and 0.1 for electrons, against a measured 1.2 and 2.8 (Supardan and colleagues, 2019)."], "why_null": "On GaN, this method put the conduction edge about 3 eV too low for MgO, and 1.5 eV too high for an oxide of Al and Ti, so it gives no barrier for electrons for insulators like those.", "against_photoemission": "This very pair wasn't compared. In the check's Al₂O₃ on 4H-SiC, the insulator's conduction edge over the channel's valence edge is 0.82 eV below one group's measured value, and the barrier for holes is 0.71 eV above one group's measured value. This design may miss by another amount.", "percent_of_stacks_with_a_gap": 100.0, "channel_gap_ev": 3.137, "values": {"electron_barrier_ev": null, "hole_barrier_ev": 2.819, "insulator_gap_ev": 6.559, "density_g_cm3": 3.134, "optical_permittivity": 3.111}, "standard_errors_of_sampling": {"electron_barrier_ev": null, "hole_barrier_ev": 0.131, "insulator_gap_ev": 0.189, "density_g_cm3": 0.041, "optical_permittivity": 0.051}, "tests_of_the_structures": {"stacks": {"calculated": 10, "passed": 10}, "cells_of_the_glass": {"calculated": 6, "passed": 6}}, "definitions": "The barrier for holes is the channel's valence edge less the insulator's, and that for electrons is the insulator's conduction edge less the channel's. By our own rule, the glass's valence edge passes over one filled level for every 20 anions, which in oxides usually puts it 0.2 to 0.7 eV under the highest, and with nitrogen can put it further. Its conduction edge passes over up to as many empty levels that are spread over fewer than ten atoms.", "run_times": ["r²SCAN and HSE06 on the channel's crystal in our DFT code (8 atoms): 8 s on 16 vCPUs (Intel Xeon).", "melt and quench of the insulator on the channel with PET-MAD, 10 runs (284 atoms): 703 to 1,539 s each on 16 vCPUs (AMD EPYC, Intel Xeon).", "r²SCAN relaxation of the stack in our DFT code, 10 runs (380 atoms): 174 to 293 s each on 16 vCPUs (AMD EPYC, Intel Xeon).", "melt, quench and vibrations of the glass with PET-MAD, on its energy's gradient, 6 runs (117 atoms): 2,584 to 2,956 s each on 4 vCPUs (Intel Xeon).", "r²SCAN relaxation of the glass in our DFT code, 6 runs (117 atoms): 108 to 408 s each on 16 vCPUs (AMD EPYC, Intel Xeon).", "levels of the glass in our DFT code, once with HSE06 and twice with dielectric-dependent PBE0, 6 runs (117 atoms): 160 to 321 s each on 16 vCPUs (AMD EPYC, Intel Xeon)."]}